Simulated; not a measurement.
{"formula": "Cu3O2(AsO4)", "space_group": "Cmc2_1", "property": "electric field gradients and quadrupole couplings", "method": {"name": "r²SCAN", "program": "dft", "known_error": "In our tests on 74 crystals, none a known magnet or with a U, 83 quadrupole couplings lay typically 10% from the measured ones, but small ones can be far off, and in four salts with nearly degenerate d orbitals Fe's Mössbauer splittings were mostly 1.6 to 3 times too large."}, "notes": ["The gradients are for atoms at rest. Vzz is the tensor's principal value of largest size. A coupling is the size of eQVzz/h, for the isotope's tabulated quadrupole moment Q (Stone, IAEA, INDC(NDS)-0833, 2021). A site's number counts its element's sites in the structure's order.", "The gradients are those of the magnetic state, whose order, uneven filling of the orbitals or slight distortion can give a site a gradient or an asymmetry that the structure's symmetry forbids. Where it makes a site's atoms differ, the largest is given. An NQR line leaves out the hyperfine field of that order, which would split it.", "The remaining notes are on the crystal's structure and ground state.", "r²SCAN can choose the wrong magnetic order, or give one to a crystal that really has none."], "caution": "Some of these results are doubtful; see the notes after them.", "values": {"sites": {"Cu1": {"Vzz_1e21_V_per_m2": -10.6, "asymmetry": 0.02, "Vzz_axis": "at 86° to its shortest bond (to O)", "isotope": "63Cu", "quadrupole_coupling_size_MHz": 56.3, "highest_NQR_line_MHz": 28.2}, "Cu2": {"Vzz_1e21_V_per_m2": -14.2, "asymmetry": 0.08, "Vzz_axis": "at 73° to its shortest bond (to O)", "isotope": "63Cu", "quadrupole_coupling_size_MHz": 75.8, "highest_NQR_line_MHz": 37.9}, "As": {"Vzz_1e21_V_per_m2": -3.01, "asymmetry": 0.87, "isotope": "75As", "quadrupole_coupling_size_MHz": 22.6, "highest_NQR_line_MHz": 12.7}, "O1": {"Vzz_1e21_V_per_m2": 13.9, "asymmetry": 0.49, "isotope": "17O", "quadrupole_coupling_size_MHz": 8.62, "highest_NQR_line_MHz": 2.48}, "O2": {"Vzz_1e21_V_per_m2": 10.8, "asymmetry": 0.39, "isotope": "17O", "quadrupole_coupling_size_MHz": 6.69, "highest_NQR_line_MHz": 1.95}, "O3": {"Vzz_1e21_V_per_m2": -9.65, "asymmetry": 0.33, "isotope": "17O", "quadrupole_coupling_size_MHz": 5.98, "highest_NQR_line_MHz": 1.76}, "O4": {"Vzz_1e21_V_per_m2": 12.8, "asymmetry": 0.62, "isotope": "17O", "quadrupole_coupling_size_MHz": 7.89, "highest_NQR_line_MHz": 2.22}}}, "structure": {"cell": {"a": 8.083, "b": 11.538, "c": 5.214}, "sites": [["Cu", "4a", 0, 0.0077, 0], ["Cu", "8b", 0.1875, 0.3745, 0.1351], ["As", "4a", 0, 0.3009, 0.5831], ["O", "4a", 0, 0.3249, 0.9054], ["O", "4a", 0, 0.421, 0.3827], ["O", "8b", 0.1552, 0.0153, 0.7479], ["O", "8b", 0.17, 0.2328, 0.4738]], "relaxed_in": "r²SCAN", "starting_structure": "a calculated one from the Alexandria database"}, "ground_state": {"method": "r²SCAN", "program": "dft", "energy_above_hull_meV_per_atom": 70, "magnetic_order": "antiferromagnetic", "kind_of_order_is_decided_in_this_method": false}, "notes_on_the_results": {"notes": ["By Löwdin's projections, Cu1's d orbitals hold 9.15 electrons, and dxy + dx²−y² − (dxz + dyz)/2 − dz² is −0.68, with z along the axis of Vzz; Cu2's d orbitals hold 9.25 electrons, and dxy + dx²−y² − (dxz + dyz)/2 − dz² is −0.59, with z along the axis of Vzz. These counts move charge from anions to cations, so they compare only between sites with like neighbours, and to about 0.03 electron. A positive imbalance makes Vzz more positive, but uneven p orbitals, which aren't counted, often outweigh it.", "Where the asymmetry is near 1, Vzz's sign and axis say little.", "The remaining notes are on the crystal's structure and ground state.", "The magnetic order is undecided, since the lowest states are too close to rank with confidence.", "The gap depends on the order: in r²SCAN and on the same k-points, another state, with a net moment of 2.0 μB per formula unit, has a gap that is 0.05 eV narrower.", "Without a U, the gap in r²SCAN of a compound with moments on an open d shell can be several times too narrow."]}, "run_times": {"this_property": ["r²SCAN single point with electric field gradients (20 atoms, 192 k-points, spin-polarised): 80 s on 16 vCPUs (AMD EPYC).", "r²SCAN single point (20 atoms, 192 k-points, spin-polarised): 83 s on 16 vCPUs (AMD EPYC).", "Together these used 43 vCPU-minutes."]}}